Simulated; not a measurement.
{"property": "capture of carriers at a defect's level", "host": "monoclinic HfO₂", "formula": "HfO2", "space_group": "P2_1/c", "defect": "Ba on a site of Hf", "symbol": "Ba_Hf", "level": "(-1/-2)", "series": ["Capture at the levels of Ba_Hf in monoclinic HfO₂", "Capture at the (-1/-2) level of Ba_Hf in monoclinic HfO₂, alone and with a neighbouring defect", "Capture at the (-1/-2) level of defects on a site of Hf in monoclinic HfO₂", "Capture at the (-1/-2) level of Ba on a cation's site, in several hosts"], "method": "Every value is calculated by DFT, and not measured, in our plane-wave PAW DFT code. Each is under its method's name: the screened hybrid HSE06; DD-r²SCAN, which is r²SCAN with a share of 1/ε∞ = 0.22 of unscreened exact exchange; the middle-range hybrid HISS; or plain r²SCAN, whose gap is too narrow. The cell has 144 sites, on r²SCAN's lattice, with one mean-value k-point and smooth cutoffs centred on 510 eV (HSE06 and HISS) and 540 eV (DD-r²SCAN and r²SCAN). Each charge's start came from a search of many sites, shapes and spins in r²SCAN and HSE06, on an earlier build. HSE06 relaxed those starts. To find two states that a downhill path joins, one charge's structure is then given the other charge and relaxed. Each method relaxed both states at those spins, and followed each along the line through the minima, with closed shells kept unpolarised. Lower electronic states were searched for at both minima's structures, and not at the other points. The points take a looser SCF tolerance than the default, which moved a test's energy by under 0.2 meV. Where the carrier leaves its orbital on the defect, the difference of the two curves is extended as a straight line. Levels have Kumagai and Oba's correction (Phys. Rev. B 89, 195205), and count from that method's own band edges. The ions beyond the cell are added, as a second vibration that a point charge displaces, to the relaxation energies, Huang–Rhys factors, light, barriers and cross-sections. Cross-sections follow Alkauskas, Yan and Van de Walle (Phys. Rev. B 90, 075202), on each method's anharmonic curves. All take HSE06's electron–phonon coupling with the bands within 26 meV of the edge, uncorrected for the cell's charge, and a point charge's Sommerfeld factor at HSE06's harmonic mean mass. That analysis is by our own code. There is no spin–orbit coupling, dispersion term, vibrational entropy or narrowing of the gap by vibrations.", "lab_check": {"result": "This kind missed most of the marks that were set before it was compared with measurements. Only its levels passed. The figures are HSE06's, mostly for Si, Ge and GaN, and no gate oxide or silicon nitride was checked.", "levels": "Passed in HSE06 and DD-r²SCAN, and missed in the other two. 55 of 57 were found, and missed by 0.13 eV on average (10% of the gap), and by up to 0.67. DD-r²SCAN's missed by 0.13, HISS's by 0.18 and r²SCAN's by 0.28. Differences within a host missed by 0.14 eV, which is 90% of their mean size, though those over 0.2 eV had the right sign in 93% of pairs. The only three in oxides (Ga₂O₃ and ZnO) were all about 0.4 eV too shallow (34 to 71% of their depth). HSE06's gaps of GaN and AlN are 8% too narrow, and the other hybrids' 5 to 16% too wide. Oxides' gaps may be further off.", "relaxation_energies": "Missed. 20 were too large by 0.17 eV on average (53% of the measured mean), as an offset and not a factor, and the other hybrids' were larger still. In GaN about 0.07 eV of that comes from how the measured ones are defined. Changes within a host were good to 28%, and those over 0.1 eV had the right sign in 96% of pairs. Ten phonon energies were 37% too low, largely as they leave out the ions beyond the cell.", "light": "Missed. All 16 energies were too low, by 0.45 eV on average (17%; DD-r²SCAN's missed by 12% and HISS's by 11%) and by up to 1.3 in ZnO, though changes over 0.2 eV within a host all had the right sign. Ten widths in GaN were within 11% on average, but their order was unreliable.", "cross_sections": "Missed badly. 30 of 44 got a value. The 16 that release under three times their relaxation energy were off by a median factor of 10, and by up to 10⁵. The other 14 were off by a median factor of about 6,000, and by up to 10¹⁰ or more, nearly all too low, as were all 7 at attractive centres.", "barriers": "Missed. The cross-sections' own had a value for only 11, which missed by 0.02 eV on average, or as much as their size. Of the 16 classical barriers on the curves, 8 were under 0.1 eV, and the rest were 0.12 to 2.3 eV. So a high barrier or a small cross-section here doesn't show that the real capture is slow."}, "known_error": "A random sample, of 69 levels of 25 defects, was repeated in HSE06 in a cell about twice as large, at one k-point. In gaps over 2 eV the levels moved by 0.3% of the gap on average, the relaxation energies by 1.5% of their mean and the barriers by 5% of theirs. In narrower gaps those were 1.3%, 7% and 27%, the last mostly in a few cases. Cross-sections typically moved under twofold, but at worst by over 10⁵ (in Ge). By the later, fuller set of those repeats, about one in nine distances between the minima, and one in seven Huang–Rhys factors, moved by 10% or more. Searching 26 crossings in all coordinates changed their barriers by about 20% of their mean, and lowered 5 by over 0.1 eV. In a small cell, VASP's HSE06 repeated 172 sums of the two relaxation energies to 0.3% of their mean in the wider gaps, and to 0.5% in the narrower. In one more it ended in another electronic state, and was 55% higher. A barrier that rests on an extended curve is rough. Searching 61 defects again, with three times the random moves, found a lower state at 7 of their 183 stable charges (4%).", "definitions": "Q is the mass-weighted distance along the straight line from the higher charge's minimum (x = 0) to the lower's (x = 1). A charge's relaxation energy is its energy at the other's structure above its own minimum. Its phonon energy is from the cell's curvature along Q about that minimum, and its Huang–Rhys factor counts the phonons in its relaxation. A barrier on the curves is the least classical energy at which the two states meet, with the carrier at its band's edge. Tunnelling or a crossing off the line can make a real activation energy far lower, and a repulsive centre's field adds to it. Marcus's is (released − λ)²/4λ, for the mean relaxation energy λ, where the two are within twofold. A capture is inverted if it releases more than the final charge's relaxation energy. Light's energies are vertical ones, between the level and that band's edge. They're given where they lie in the gap and both charges keep the carrier on the defect, and don't show that it glows. A width is at half height, for a Gaussian. It takes one vibration along the line for all those in the cell, and so is narrower than they would give wherever soft and stiff ones both take part. A cross-section is for direct capture by many phonons alone, into one final structure, and is the coefficient over √(3kT/m), with the density-of-states mass. It leaves out capture through excited or hydrogen-like states, other vibrations, Auger capture and light, so a real one can be far larger. The carrier is taken to be in its band, though many oxides trap holes by themselves. A host's atom between the sites, with an empty site beside it, has sometimes just swung aside by about 1 Å, with its bonds whole. A small v is a vacancy.", "notes_with_values_in_HSE06_unless_they_name_another_method": ["In this host HSE06 traps a hole with no defect, about 0.11 eV from its band's edge. So a defect binds one only by as much as its level is deeper than that.", "Some of these results are doubtful; see the notes after them."], "band_gap_eV": {"HSE06": 5.72, "DD-r²SCAN": 6.58, "HISS": 6.58, "r²SCAN": 4.59}, "level_above_valence_band_eV": {"HSE06": 1.54, "DD-r²SCAN": 2.01, "HISS": 2.0, "r²SCAN": 0.89}, "distance_between_the_minima_u½Å": {"HSE06": 4.78, "DD-r²SCAN": 5.0, "HISS": 4.81, "r²SCAN": 4.78}, "longest_move_of_an_atom_Å": {"HSE06": 0.29, "DD-r²SCAN": 0.31, "HISS": 0.31, "r²SCAN": 0.27}, "part_of_each_relaxation_energy_from_ions_beyond_the_cell_eV": 0.28, "states": [{"charge": -1, "net_spin_μB": 1, "structure_in_HSE06": "One Ba lies 0.37 Å from a 7-fold site of Hf, with 8 O at 2.36 to 3.29 Å.", "relaxation_energy_eV": {"HSE06": 1.19, "DD-r²SCAN": 1.31, "HISS": 1.39, "r²SCAN": 0.79}, "phonon_energy_meV": {"HSE06": 21, "DD-r²SCAN": 21, "HISS": 22, "r²SCAN": 18}, "Huang_Rhys_factor": {"HSE06": 48.0, "DD-r²SCAN": 53.0, "HISS": 53.0, "r²SCAN": 32.0}}, {"charge": -2, "net_spin_μB": 0, "structure_in_HSE06": "One Ba lies on a 7-fold site of Hf, with 7 O at 2.33 to 2.58 Å.", "relaxation_energy_eV": {"HSE06": 1.62, "DD-r²SCAN": 1.69, "HISS": 1.78, "r²SCAN": 1.43}, "phonon_energy_meV": {"HSE06": 22, "DD-r²SCAN": 22, "HISS": 23, "r²SCAN": 21}, "Huang_Rhys_factor": {"HSE06": 64.0, "DD-r²SCAN": 68.0, "HISS": 69.0, "r²SCAN": 58.0}}], "electron_capture": {"reaction": "Ba_Hf(-1) + e⁻ → Ba_Hf(-2)", "centre": "repulsive", "energy_released_eV": {"HSE06": 4.18, "DD-r²SCAN": 4.57, "HISS": 4.58, "r²SCAN": 3.7}, "Marcus's_barrier_eV": {"HSE06": 1.37, "DD-r²SCAN": 1.57, "HISS": 1.41, "r²SCAN": 1.51}, "emitted_light_eV": {"HSE06": 2.56, "DD-r²SCAN": 2.88, "HISS": 2.8, "r²SCAN": 2.27}, "its_width_at_0_K_eV": {"HSE06": 0.56, "DD-r²SCAN": 0.56, "HISS": 0.59, "r²SCAN": 0.53}, "absorbed_light_that_frees_the_carrier_eV": {"HSE06": 5.37, "DD-r²SCAN": 5.87, "HISS": 5.97, "r²SCAN": 4.49}, "direct_multiphonon_cross_section_at_300_K_cm²": {"HSE06": "under 1e-24", "DD-r²SCAN": "under 1e-24", "HISS": "under 1e-24", "r²SCAN": "under 1e-24"}, "in_HSE06": {"coupling_eV_per_u½Å": 0.019, "coupling_taken_at": "Ba_Hf(-2)", "Sommerfeld_factor_at_300_K": 0.009}}, "hole_capture": {"reaction": "Ba_Hf(-2) + h⁺ → Ba_Hf(-1)", "centre": "attractive", "energy_released_eV": {"HSE06": 1.54, "DD-r²SCAN": 2.01, "HISS": 2.0, "r²SCAN": 0.89}, "barrier_rests_on_an_extended_curve_in": "HSE06, DD-r²SCAN, HISS and r²SCAN", "barrier_on_the_curves_eV": {"HSE06": 0.05, "r²SCAN": 0.01}, "Marcus's_barrier_eV": {"HSE06": 0.0, "DD-r²SCAN": 0.04, "HISS": 0.03, "r²SCAN": 0.01}, "emitted_light_eV": {"HSE06": 0.35, "DD-r²SCAN": 0.71, "HISS": 0.61, "r²SCAN": 0.1}, "its_width_at_0_K_eV": {"DD-r²SCAN": 0.44, "HISS": 0.46}, "absorbed_light_that_frees_the_carrier_eV": {"HSE06": 3.16, "DD-r²SCAN": 3.71, "HISS": 3.78, "r²SCAN": 2.32}, "doubts_on_the_cross_section": "The coupling along the line is very weak, as it is where symmetry forbids it, so other vibrations, or a band just past the edge, may carry the capture. With the coupling at Ba_Hf(-2) instead, HSE06 gives 8.7e-18 cm². An attractive centre often captures much faster through its hydrogen-like states. A value over 1.4e-14 cm² passes what s-wave scattering allows at 300 K, so it only shows that the capture is very fast.", "direct_multiphonon_cross_section_at_300_K_cm²": {"HSE06": 6.8e-15, "DD-r²SCAN": 4.3e-16, "HISS": 1.4e-15, "r²SCAN": 2.2e-14}, "its_range_among_the_hybrids_in_decades": 1.2, "in_HSE06": {"coupling_eV_per_u½Å": 0.0026, "coupling_taken_at": "Ba_Hf(-1)", "Sommerfeld_factor_at_300_K": 30.0, "coefficient_at_300_K_cm³_per_s": 4.5e-08, "cross_section_cm²": {"150 K": 1e-14, "450 K": 5.5e-15}, "its_activation_energy_near_300_K_eV": -0.01}}, "agreement_between_methods": {"the_level_lies": {"in the gap's lower half": "HSE06, DD-r²SCAN, HISS and r²SCAN"}, "the_lower_barrier_on_the_curves_is": {"the hole's": "HSE06, DD-r²SCAN, HISS and r²SCAN"}, "the_electron's_capture_is": {"inverted": "HSE06, DD-r²SCAN, HISS and r²SCAN"}, "the_hole's_capture_is": {"inverted": "HSE06, DD-r²SCAN, HISS and r²SCAN"}, "range_of_λ_among_the_hybrids_as_percent_of_its_mean": 12}, "atoms_in_HSE06": {"orbital_that_takes_the_carrier": "By Löwdin's projections at x = 0.5 and one k-point, which can make like atoms differ, it has 40% on O3 (mostly p) and 38% on O9 (mostly p), and 8% on the half of the atoms that is furthest from the defect.", "bonds_and_near_distances_that_change_most_Å_from_-1_to_-2": ["O3–O9 2.05 → 2.36", "O9–Hf1 2.705 → 2.432", "O8–Ba1 3.288 → 3.511", "Hf2–O3 2.905 → 3.101", "O10–Hf1 2.078 → 2.209", "Hf3–O9 2.123 → 2.029", "O3–Ba1 2.426 → 2.335"], "columns": "atom | place at x = 0, in Å from the defect's middle | move to x = 1, in Å | moments at x = 0 and 1, in μB | Bader charges likewise", "nearest_atoms": ["Ba1 | 0.00 0.00 0.00 | 0.18 0.08 -0.02 | 0.04 0.00 | 1.57 1.54", "O1 | -0.91 2.08 0.63 | 0.00 0.00 0.01 | 0.00 0.00 | -1.34 -1.33", "O2 | 1.13 -1.45 1.53 | 0.01 -0.01 0.02 | 0.00 0.00 | -1.39 -1.39", "O3 | -2.19 -0.90 -0.54 | 0.26 0.07 0.09 | 0.43 0.00 | -1.10 -1.35", "O4 | -0.57 0.89 -2.29 | 0.01 0.01 0.00 | 0.00 0.00 | -1.34 -1.34", "O5 | 1.53 -1.49 -1.37 | 0.04 -0.02 -0.03 | 0.00 0.00 | -1.39 -1.39", "O6 | 1.47 1.36 1.67 | 0.04 0.04 0.04 | 0.01 0.00 | -1.40 -1.40", "O7 | 1.92 1.42 -1.20 | 0.07 0.05 -0.04 | 0.00 0.00 | -1.40 -1.40", "O8 | -1.81 -1.66 2.19 | -0.06 -0.04 0.02 | 0.00 0.00 | -1.38 -1.37", "Hf1 | -2.67 -2.55 0.48 | -0.02 0.14 -0.14 | 0.00 0.00 | 2.75 2.74", "O9 | -3.99 -1.21 -1.46 | -0.05 -0.13 0.09 | 0.47 0.00 | -1.08 -1.40", "Hf2 | -4.81 0.26 -0.10 | -0.01 -0.05 -0.03 | 0.00 0.00 | 2.77 2.77", "O10 | -3.75 -3.96 1.56 | 0.00 0.02 -0.03 | 0.00 0.00 | -1.41 -1.42", "Hf3 | -4.45 -2.83 -2.75 | -0.02 0.04 0.03 | 0.01 0.00 | 2.76 2.75"]}, "curves_in_HSE06": {"columns": "x | Q in u½Å | the cell's energy in eV above its own minimum, of Ba_Hf(-1) | of Ba_Hf(-2). Brackets mark a point that the curve leaves out, as one charge's electrons are changing their state there or before it, and a dash one that wasn't obtained.", "points": ["-1.37 | -6.56 | 2.613 | (7.556)", "-1.03 | -4.93 | 1.416 | 5.670", "-0.70 | -3.33 | 0.617 | 3.934", "-0.36 | -1.72 | 0.157 | 2.500", "0.00 | 0.00 | 0.000 | 1.337", "0.25 | 1.20 | 0.069 | 0.747", "0.50 | 2.39 | 0.263 | 0.331", "0.75 | 3.59 | 0.557 | 0.083", "1.00 | 4.78 | 0.906 | 0.000", "1.33 | 6.34 | (1.202) | 0.141", "1.67 | 7.98 | – | 0.606", "2.01 | 9.62 | – | 1.410", "2.36 | 11.29 | – | 2.613"]}, "host_crystal": {"primitive_cell_Å": ["5.1136 0.0000 -0.0068", "0.0000 5.1816 0.0000", "-0.8647 0.0000 5.2237"], "supercell_matrix": [[-1, 2, -1], [1, 2, 1], [2, -1, -1]], "nearest_image_Å": 12.4, "means_over_directions_in_r²SCAN": {"optical_permittivity": 4.55, "static_permittivity": 17.6, "mean_longitudinal_optical_phonon_meV": 83}, "masses_of_one_band_and_valley_in_HSE06": {"electron": {"density_of_states": 1.6, "harmonic_mean": 1.3}, "hole": {"density_of_states": 3.1, "harmonic_mean": 2.7}}}, "notes_on_the_results": {"notes_with_values_in_HSE06_unless_they_name_another_method": ["Ba_Hf(-1) is never the lowest charge (a negative U), by at least 0.05 eV: 0 and -2 are equal at 1.59 eV from the valence band's edge."]}, "run_times": ["HSE06 relaxation and search for lower electronic states in our DFT code (144 atoms): 36 s on one H100.", "HSE06 relaxation and search for lower electronic states in our DFT code, 2 runs (144 atoms): 34 to 37 s each on one H200.", "HSE06 in our DFT code: both charges' relaxations, the points of both curves, and the searches for lower electronic states (144 atoms): 212 s on one H200.", "HSE06 relaxation of the perfect supercell, and band edges in the primitive cell, in our DFT code (144 atoms): 19 s on one H200.", "HSE06 electron–phonon couplings with the band edges in our DFT code (144 atoms): 149 s on one H100.", "DD-r²SCAN in our DFT code: both charges' relaxations, the points of both curves, and the searches for lower electronic states (144 atoms): 299 s on one H200.", "DD-r²SCAN relaxation of the perfect supercell, and band edges in the primitive cell, in our DFT code (144 atoms): 17 s on one H200.", "HISS in our DFT code: both charges' relaxations, the points of both curves, and the searches for lower electronic states (144 atoms): 272 s on one H200.", "HISS relaxation of the perfect supercell, and band edges in the primitive cell, in our DFT code (144 atoms): 49 s on one H200.", "r²SCAN in our DFT code: both charges' relaxations, the points of both curves, and the searches for lower electronic states (144 atoms): 587 s on 32 vCPUs (AMD EPYC).", "r²SCAN relaxation of the perfect supercell, and band edges in the primitive cell, in our DFT code (144 atoms): 20 s on 32 vCPUs (AMD EPYC)."]}